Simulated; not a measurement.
{"formula": "KCl", "space_group": "Fm-3m", "property": "sound speeds, the Debye temperature, and rough estimates of the thermal conductivity", "method": {"name": "Christoffel's equation for sound, starting from the crystal as relaxed in BEEF-vdW", "program": "VASP 6.6.1", "run_in": "BEEF-vdW", "by_quantity": ["Debye temperature, longitudinal speed of sound, transverse speed of sound: BEEF-vdW, from the elastic constants"], "in_general": "The elastic constants, from strained cells in the ground state's own method, give the speeds and the Debye temperature. Cahill's model gives the conductivity of a glass, and Slack's formula a rough one for the crystal, with no scattering calculated and the anharmonicity guessed from Poisson's ratio. In our test on 51 measured crystals, with r²SCAN's elastic constants, Slack's was typically off by a factor of 2.6, either way. The ground state's own program gives the stresses. Our own scripts fit the elastic constants to them, and apply the published formulas."}, "values": {"longitudinal_sound_speed_of_a_polycrystal_in_km/s": 4.01, "shear_sound_speed_of_a_polycrystal_in_km/s": 2.28, "Debye_mean_of_the_sound_speeds_in_km/s": 2.48, "highest_sound_speed_in_any_direction_in_km/s": 4.58, "lowest_sound_speed_in_any_direction_in_km/s": 1.89, "acoustic_impedance_of_a_polycrystal_in_MRayl": 7.4, "Debye_temperature_from_the_elastic_constants_in_K": 229, "least_lattice_thermal_conductivity_at_300_K_by_Cahill's_model_in_W/(m_K)": 0.44, "lattice_thermal_conductivity_at_300_K_by_Slack's_formula_in_W/(m_K)": 4.0}, "structure": {"cell": {"a": 6.436}, "sites": [["K", "4a", 0, 0, 0], ["Cl", "4b", 0.5, 0.5, 0.5]], "relaxed_in": "BEEF-vdW", "starting_structure": "a measured one from the Crystallography Open Database"}, "notes_on_the_results": {"notes": ["Sound, from the elastic constants by VASP's BEEF-vdW: in a polycrystal 4.01 km/s lengthwise and 2.28 in shear, from a bulk modulus of 17.0 GPa, a shear modulus of 9.6 GPa and a density of 1.86 g/cm³. Its acoustic impedance is 7.4 MRayl.", "The three waves' speeds in km/s are 4.58, 1.89 and 1.89 along a. Over all directions they range from 1.89 to 4.58.", "Debye temperature: 229 K, from a mean speed of 2.48 km/s, which is over the single crystal's directions and weights the slowest waves most.", "Cahill's model gives 0.44 W/(m K) at 300 K for the conductivity that its lattice would have as a glass, which is roughly the least that it could have.", "Slack's formula gives 4 W/(m K) at 300 K, for 2 atoms in the primitive cell and a Grüneisen parameter of 1.56, which is only guessed from Poisson's ratio, 0.26. No scattering of phonons was calculated."]}, "run_times": {"this_calculation": ["The learned potential PET-OMat, finite-difference Hessian to precondition DFT's relaxation, 2 runs (2 atoms): 1 s each on 4 vCPUs (AMD EPYC).", "VASP, BEEF-vdW relaxation in a fixed cell for the elastic constants, 2 runs (2 atoms, 7×7×7 k-mesh, 1 step): 27 to 29 s each on 16 vCPUs.", "Together these used 15 vCPU-minutes."]}}